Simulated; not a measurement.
{"series": "added X (1.1 per nm², or 1/8 for each (1×1) cell of the unreconstructed face), on bare Al(110)", "what_changes": "the halogen X", "about": "These values are gathered from the members' own records, and the series may have further members that aren't given here. A pair of members is compared in the methods that have both. The methods disagree on it if two put it in opposite orders, each by more than any stated margin, and it's otherwise too close to tell if one is within that margin. Signs are counted likewise. A percentage is null where the mean size is within the margin. Agreement between methods doesn't show that they're right.", "quantities": [{"quantity": "the mean energy of 1/2 X₂(g) → X(surface), in eV", "methods_and_checks": ["r²SCAN+rVV10, on the lowest structures that a search on learned potentials and DFT's relaxations found. A mean or a change counts from the starting surface. RPBE and rev-vdW-DF2 are single points on the r²SCAN+rVV10 structures and lattice, and of those only rev-vdW-DF2 has dispersion. The cell keeps the untreated lattice, so a modified layer can be strained. Energies have no zero-point, thermal or spin–orbit terms, and none is a barrier. Against measurements, r²SCAN+rVV10 overbound atoms on metals by a mean 12% of their bonds (28% for halogens), where RPBE erred by 5%, and its shifts of levels were off by 38%. Both missed our marks."], "members": [{"member": "F", "note": "The added atoms lie on the surface, and break none of its back bonds.", "r²SCAN+rVV10": -4.56, "RPBE": -4.16, "rev-vdW-DF2": -4.34}, {"member": "Cl", "note": "The added atoms lie on the surface, and break none of its back bonds.", "r²SCAN+rVV10": -2.57, "RPBE": -2.17, "rev-vdW-DF2": -2.37}, {"member": "Br", "note": "The added atoms lie on the surface, and break none of its back bonds.", "r²SCAN+rVV10": -2.21, "RPBE": -1.8, "rev-vdW-DF2": -2.03}, {"member": "I", "note": "The added atoms lie on the surface, and break none of its back bonds.", "r²SCAN+rVV10": -1.74, "RPBE": -1.29, "rev-vdW-DF2": -1.59}], "agreement": {"margin": 0.03, "all methods": {"on_each_member's_sign": {"agree": 4, "disagree": 0}, "on_each_pair's_order": {"agree": 6, "disagree": 0}}, "RPBE against r²SCAN+rVV10": {"on_each_member's_sign": {"agree": 4, "disagree": 0}, "on_each_pair's_order": {"agree": 6, "disagree": 0}, "mean_difference": 0.415, "mean_absolute_difference_as_percent_of_the_mean_size": 15.0, "mean_absolute_difference_in_changes_between_members_as_percent_of_their_mean_size": 1.8}, "rev-vdW-DF2 against r²SCAN+rVV10": {"on_each_member's_sign": {"agree": 4, "disagree": 0}, "on_each_pair's_order": {"agree": 6, "disagree": 0}, "mean_difference": 0.187, "mean_absolute_difference_as_percent_of_the_mean_size": 6.8, "mean_absolute_difference_in_changes_between_members_as_percent_of_their_mean_size": 2.6}}}, {"quantity": "the change of the work function, in eV", "methods_and_checks": ["r²SCAN+rVV10, on the lowest structures that a search on learned potentials and DFT's relaxations found. A mean or a change counts from the starting surface. RPBE and rev-vdW-DF2 are single points on the r²SCAN+rVV10 structures and lattice, and of those only rev-vdW-DF2 has dispersion. The cell keeps the untreated lattice, so a modified layer can be strained. Energies have no zero-point, thermal or spin–orbit terms, and none is a barrier. Against measurements, r²SCAN+rVV10 overbound atoms on metals by a mean 12% of their bonds (28% for halogens), where RPBE erred by 5%, and its shifts of levels were off by 38%. Both missed our marks."], "members": [{"member": "F", "r²SCAN+rVV10": 0.5, "RPBE": 0.49, "rev-vdW-DF2": 0.49}, {"member": "Cl", "r²SCAN+rVV10": 0.51, "RPBE": 0.51, "rev-vdW-DF2": 0.5}, {"member": "Br", "r²SCAN+rVV10": 0.51, "RPBE": 0.5, "rev-vdW-DF2": 0.49}, {"member": "I", "r²SCAN+rVV10": 0.1, "RPBE": 0.11, "rev-vdW-DF2": 0.12}], "agreement": {"margin": 0.03, "all methods": {"on_each_member's_sign": {"agree": 4, "disagree": 0}, "on_each_pair's_order": {"agree": 3, "disagree": 0, "too_close_to_tell": 3}}, "RPBE against r²SCAN+rVV10": {"on_each_member's_sign": {"agree": 4, "disagree": 0}, "on_each_pair's_order": {"agree": 3, "disagree": 0, "too_close_to_tell": 3}, "mean_difference": -0.0025, "mean_absolute_difference_as_percent_of_the_mean_size": 1.9, "mean_absolute_difference_in_changes_between_members_as_percent_of_their_mean_size": 5.6}, "rev-vdW-DF2 against r²SCAN+rVV10": {"on_each_member's_sign": {"agree": 4, "disagree": 0}, "on_each_pair's_order": {"agree": 3, "disagree": 0, "too_close_to_tell": 3}, "mean_difference": -0.005, "mean_absolute_difference_as_percent_of_the_mean_size": 3.7, "mean_absolute_difference_in_changes_between_members_as_percent_of_their_mean_size": 9.7}}}, {"quantity": "the energy to take off AlX(g), in eV", "methods_and_checks": ["r²SCAN+rVV10. Each value is one local removal from the lowest structure that a search found, with ligands from within 5 Å. What stays behind was only relaxed, so a value is an upper bound, and can jump by several eV between members with the atom that was within reach and how well its hole heals. All the methods share those structures, so their agreement doesn't make such a jump a trend in etching. None has been checked against a measurement. RPBE and rev-vdW-DF2 are single points on the r²SCAN+rVV10 structures and lattice, and of those only rev-vdW-DF2 has dispersion. The cell keeps the untreated lattice, so a modified layer can be strained. Energies have no zero-point, thermal or spin–orbit terms, and none is a barrier."], "members": [{"member": "F", "note": "Bonds cut: 7 Al–Al and 1 Al–F. It had none of its 1 ligand, and took 1 from other atoms.", "r²SCAN+rVV10": 2.39, "RPBE": 1.64, "rev-vdW-DF2": 1.82}, {"member": "Cl", "note": "Bonds cut: 7 Al–Al and 1 Al–Cl. It had none of its 1 ligand, and took 1 from other atoms.", "r²SCAN+rVV10": 2.56, "RPBE": 1.73, "rev-vdW-DF2": 2.03}, {"member": "Br", "note": "Bonds cut: 7 Al–Al. It had 1 of its 1 ligand already.", "r²SCAN+rVV10": 2.62, "RPBE": 1.76, "rev-vdW-DF2": 2.1}, {"member": "I", "note": "Bonds cut: 7 Al–Al and 2 Al–I. It had none of its 1 ligand, and took 1 from other atoms.", "r²SCAN+rVV10": 2.74, "RPBE": 1.78, "rev-vdW-DF2": 2.21}], "agreement": {"margin": 0.03, "all methods": {"on_each_member's_sign": {"agree": 4, "disagree": 0}, "on_each_pair's_order": {"agree": 4, "disagree": 0, "too_close_to_tell": 2}}, "RPBE against r²SCAN+rVV10": {"on_each_member's_sign": {"agree": 4, "disagree": 0}, "on_each_pair's_order": {"agree": 4, "disagree": 0, "too_close_to_tell": 2}, "mean_difference": -0.85, "mean_absolute_difference_as_percent_of_the_mean_size": 33.0, "mean_absolute_difference_in_changes_between_members_as_percent_of_their_mean_size": 59.5}, "rev-vdW-DF2 against r²SCAN+rVV10": {"on_each_member's_sign": {"agree": 4, "disagree": 0}, "on_each_pair's_order": {"agree": 6, "disagree": 0}, "mean_difference": -0.538, "mean_absolute_difference_as_percent_of_the_mean_size": 20.9, "mean_absolute_difference_in_changes_between_members_as_percent_of_their_mean_size": 13.5}}}]}